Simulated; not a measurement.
{"formula": "HgTe", "space_group": "F-43m", "property": "orbital make-up of the electronic states", "method": {"name": "r²SCAN+rVV10, with Löwdin's projections of the states", "program": "our DFT code", "known_error": "In our tests on 61 crystals, our DFT code and VASP agreed within 0.05 eV on a centre and 1 point on a share nine times in ten, but another choice of orbitals often changes a share by 10 to 60% of itself, and typically moves a centre by 0.1 eV, or by 0.3 for an early metal's d and 0.7 for a metal's p."}, "notes": ["Our DFT code projects the states on free atoms' orbitals, made orthogonal by Löwdin's method, and our own script averages over energy, so counts and shares are approximate.", "A shell's centre is the mean energy of the middle 80% of its filled states, over all its element's atoms, and its marks are the means around their 10% and 90% points. Its count includes its share of the bonds, so a formally empty shell has one too.", "Energies are from the Fermi level, and states are counted down to −17 eV. A shell may have gaps between its marks, so its centre is a mean and needn't be a level. Weight in a distant band can pull a mark far out, and the centre too.", "Densities of states are of both spins, and are converged to about 5%, except beside narrow peaks and in dips. Those at the Fermi level are averaged over about 0.1 eV, so beside a steep edge they take in its tail.", "The rest of the states lies in shells that aren't named, such as most elements' outer s, or in no orbital, as between the atoms. Most metals' empty p shells aren't projected on, so their neighbours' counts and shares take in part of that weight.", "These states are calculated without spin–orbit coupling, which would split Hg 5d and Te 5p."], "caution": "The crystal's structure or ground state is in some doubt; see the notes after the results.", "values": {"filled_shells": {"Hg 5d": {"electrons_per_atom": 10.0, "centre_eV": -7.08, "lower_mark_eV": -7.4, "upper_mark_eV": -6.3}, "Te 5s": {"electrons_per_atom": 1.9, "centre_eV": -11.36, "lower_mark_eV": -11.9, "upper_mark_eV": -7.0}, "Te 5p": {"electrons_per_atom": 4.8, "centre_eV": -2.49, "lower_mark_eV": -6.2, "upper_mark_eV": -0.9}}, "states_at_the_fermi_level_per_eV_per_atom": 0.005, "mean_states_per_eV_per_atom_in_ranges_from_the_fermi_level": {"−1.5 to 0 eV": 0.53, "−0.3 to 0 eV": 0.12, "0 to 0.3 eV": 0.001, "0 to 1.5 eV": 0.08}, "shares_at_the_fermi_level_percent": {"Te 5p": 88, "Hg 5d": 9, "the rest": 2}, "states_at_the_fermi_level_per_eV_per_atom_of_its_element": {"Hg 5d": 0.001, "Te 5s": 0.0, "Te 5p": 0.008}}, "structure": {"cell": {"a": 6.526}, "sites": [["Hg", "4a", 0, 0, 0], ["Te", "4c", 0.25, 0.25, 0.25]], "relaxed_in": "r²SCAN+rVV10", "starting_structure": "a measured one from the Crystallography Open Database"}, "ground_state": {"method": "r²SCAN+rVV10", "program": "our DFT code", "energy_above_hull_meV_per_atom": 0, "magnetic_order": "none"}, "notes_on_the_results": {"notes": ["Within 1.5 eV of the Fermi level the density of states, per eV and atom and averaged over about 0.1 eV, is highest (0.94) at the lower end of that range. Unaveraged, it is under 0.002, as in a gap or a very light band, from about +0.01 to +0.26 eV.", "The remaining notes are on the crystal's structure and ground state.", "The ground state's bands, in r²SCAN+rVV10, touch or overlap only slightly, and that functional can close a real gap."]}, "run_times": {"this_property": ["Our DFT code, r²SCAN+rVV10 single point with density of states (2 atoms, 10×10×10 k-mesh, 17×17×17 k-mesh for the density of states): 9 s on 4 vCPUs (AMD EPYC)."]}}